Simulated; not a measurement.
{"formula": "SrGaH5", "space_group": "Pnma", "property": "relaxed structure and formation energy", "method": {"name": "r²SCAN", "program": "dft", "known_error": "On compounds other than oxides and halides in our tests, it missed measured formation enthalpies by 0.06 eV per atom and volumes by 1.6% on average. Its competing phases and elements may have used any of our builds. Put on one zero, their energies agreed within 0.13 meV per atom in nine of ten, but about one magnetic run in fifty ended in another state."}, "notes": ["A learned potential took the relaxation's first steps, and DFT finished it. No distortion of lower symmetry was looked for, except any that an order of spins or orbitals brings, so the crystal may be unstable against one.", "The hull is built from a list of measured and predicted phases of these elements, in the same method. Most of those were relaxed by a learned potential and then loosely by DFT, which in a few left the potential's cell as it was.", "The formation energy leaves out zero-point energy, which matters with so much hydrogen.", "A label such as H1 counts that element's sites, in the structure's order.", "The formation energy is relative to fcc Sr (ferromagnetic in r²SCAN, unlike the real metal; the moments lower that metal by about 8 meV per Sr atom), α-Ga and H₂ molecules.", "The gap in r²SCAN is typically 20 to 30% too narrow, by our tests."], "structure": {"cell": {"a": 8.53, "b": 4.708, "c": 8.775}, "sites": [["Sr", "4c", 0.0065, 0.25, 0.1839], ["Ga", "4c", 0.1647, 0.25, 0.5835], ["H", "4c", 0.023, 0.25, 0.9118], ["H", "4c", 0.2159, 0.25, 0.41], ["H", "4c", 0.479, 0.25, 0.9028], ["H", "8d", 0.2253, 0.5235, 0.6691]], "relaxed_in": "r²SCAN", "before_relaxation": {"source": "a calculated one from the Materials Project", "space_group": "Pnma", "cell": {"a": 8.706, "b": 4.723, "c": 8.868}, "sites": [["Sr", "4c", 0.0062, 0.25, 0.1817], ["Ga", "4c", 0.1665, 0.25, 0.5846], ["H", "4c", 0.0185, 0.25, 0.9127], ["H", "4c", 0.2173, 0.25, 0.4111], ["H", "4c", 0.4836, 0.25, 0.902], ["H", "8d", 0.2262, 0.5249, 0.6708]]}}, "values": {"formation_energy_eV_per_atom": -0.302, "energy_above_hull_meV_per_atom": 24, "cohesive_energy_eV_per_atom": 2.63, "band_gap_eV": 3.92, "gap_is_direct": false, "least_direct_gap_eV": 4.06, "density_g_per_cm3": 3.06, "volume_Å3_per_atom": 12.59, "magnetic_order": "none", "dimensions_of_bonding": 3, "is_polar": false, "nearest_neighbours_Å": {"Ga–H": 1.58, "Sr–H": 2.39}, "neighbours": {"Sr": "11 H (9 at 2.39 to 2.67 and 2 at 3.04 Å)", "Ga": "4 H (3 at 1.58 and 1 at 1.59 Å) [GaH₄ tetrahedron]", "H1": "3 Sr (1 at 2.39 and 2 at 2.51 Å)", "H2": "1 Ga at 1.58 Å and 2 Sr at 2.61 and 2.67 Å", "H3": "1 Ga at 1.59 Å and 2 Sr at 3.04 Å", "H4": "1 Ga at 1.58 Å and 2 Sr at 2.53 and 2.59 Å"}, "shortest_distances_of_other_pairs_Å": {"Sr–Ga": 3.44, "Ga–Ga": 3.95, "Sr–Sr": 4.0}, "lowest_mixture_of_other_formulas": [{"formula": "H2", "share_of_atoms": 0.429}, {"formula": "SrGa2H2", "space_group": "P-3m1", "share_of_atoms": 0.357, "formation_energy_eV_per_atom": -0.515, "structure_is_from": "the Materials Project"}, {"formula": "SrH2", "space_group": "Pnma", "share_of_atoms": 0.214, "formation_energy_eV_per_atom": -0.661, "structure_is_from": "the Materials Project"}], "energy_above_that_mixture_meV_per_atom": 24}, "notes_on_the_results": {"notes": ["Through its 11 H, Sr shares faces with 2 Sr, edges with 4 Sr and 2 Ga, and corners with 4 Ga. Through its 4 H, Ga shares edges with 2 Sr, and corners with 4 Sr.", "Another structure of this formula, one built by analogy with a form of BaGaH₅, in space group Pmn2_1, lies 4 meV per atom below the crystal, which counts as a tie, and its volume is about 4% smaller.", "The relaxed crystal is itself among the listed phases, one from the Materials Project, and the Materials Project or the COD lists a sample in its space group.", "No moments survive from a start with parallel spins.", "The band gap is indirect, from a point near k = (0, 0.33, 0.08) to Γ. The least direct gap lies at Γ. Here k is in the reciprocal axes of the conventional cell."]}, "run_times": {"relaxation_and_ground_state": ["r²SCAN single point (28 atoms, 24 k-points, spin-polarised): 16 s on 4 vCPUs (AMD EPYC).", "r²SCAN single point (28 atoms, 108 k-points): 7 s on 16 vCPUs (AMD EPYC).", "r²SCAN relaxation (28 atoms, 24 k-points, 5 steps): 8 s on 16 vCPUs (AMD EPYC).", "r²SCAN single point with band energies, 2 runs (28 atoms, 24 k-points): 8 s (bands at 26 k-points) and 12 s (bands at 53 k-points) on 16 vCPUs (AMD EPYC).", "Together these used 10 vCPU-minutes."]}}